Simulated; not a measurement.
{"formula": "Li5TiP3", "space_group": "C2/c", "property": "refractive index and optical absorption", "method": {"name": "r²SCAN by independent particles, moved to HSE06's gap, without excitons, local fields, phonons or spin–orbit coupling", "program": "dft", "known_error": "In our tests on 54 crystals with direct gaps over 1.2 eV, it missed the refractive index measured below the gap by 3% on average, while Abbe numbers were about a quarter too high, and absorption near the edge was often only half the measured."}, "notes": ["The onsets share the error of HSE06's gap. In our tests on 150 semiconductors to which it gave 1 to 4 eV, HSE06 missed the measured gap by 0.3 eV on average, and was up to about 1 eV too narrow in ionic ones."], "caution": "Some of these results are doubtful; see the notes after them.", "structure": {"cell": {"a": 13.05, "b": 5.875, "c": 8.223, "beta": 108.35}, "sites": [["Li", "4e", 0, 0.2716, 0.25], ["Li", "8f", 0.1703, 0.2411, 0.5733], ["Li", "8f", 0.1716, 0.2602, 0.0976], ["Ti", "4e", 0, 0.766, 0.25], ["P", "4a", 0, 0, 0], ["P", "8f", 0.154, 0.4656, 0.826]], "relaxed_in": "r²SCAN", "starting_structure": "a calculated one from the Materials Project"}, "values": {"refractive_index_at_long_wavelengths": 2.9, "electronic_permittivity": 8.38, "refractive_index_at_589_nm": 3.62, "refractive_index_at_589_nm_by_polarisation": {"at 3° from c": 3.57, "nearly perpendicular to the bc plane": 3.64, "along b": 3.72}, "birefringence_at_long_wavelengths": 0.047, "birefringence_at_589_nm": 0.149, "abbe_number": null, "onset_of_direct_absorption_at_1_per_μm_eV": 1.53, "onset_above_band_gap_eV": 0.27, "onset_of_direct_absorption_at_10_per_μm_eV": 1.97, "direct_absorption_at_589_nm_per_μm": 15, "efficiency_of_an_ideal_solar_cell_0.5_μm_thick_by_direct_absorption_percent": 24.3}, "ground_state": {"method": "r²SCAN", "program": "dft", "energy_above_hull_meV_per_atom": 12, "magnetic_order": "none"}, "notes_on_the_results": {"notes": ["Every transition is moved up by 0.45 eV, which makes the least direct gap 1.50 eV, as in HSE06. The band gap in HSE06 is 1.26 eV, and without phonons nothing is absorbed between the two.", "The transition across r²SCAN's least direct gap, at Γ, is weak: its Kane energy 2|p|²/m is 0.44 eV, as a mean over polarisations. The first transition at that point whose mean Kane energy is 1 eV or more lies 1.03 eV higher.", "Some polarisation reaches 1 per μm at 1.51 eV, and at 1.90 eV all of them do, a spread of 0.40 eV. The first polarisation lies at 8° from c and the last along b, 90° apart.", "Up to 9 eV, the mean ε₂, smoothed by 0.1 eV, has peaks of 12 at 2.9 eV, 6.7 at 4.7 eV and 8.0 at 6.8 eV.", "Light of 589 nm lies above the direct gap, so the index there is the real part of a complex one, which we haven't tested and which can change fast with the wavelength. The mean index rises by 0.0699 from 656 to 486 nm, for an Abbe number of 37.4, which doesn't count, since the crystal absorbs at or near those wavelengths.", "Sunlight (AM1.5G) offers 37.0 mA/cm² above the band gap of 1.26 eV, of which a film 500 nm thick on a mirror, with no reflection at its front, absorbs 27.5 by direct transitions. With only the radiative loss of a perfect absorber with that gap, a film's efficiency would be 24.3%.", "The remaining notes are on the crystal's structure and ground state.", "At its size, the gap in r²SCAN is typically 20 to 40% too narrow, by our tests, and can be under half the real one."]}, "run_times": {"this_property": ["HSE06 single point with band energies (18 atoms, 50 k-points, bands at 5 k-points): 26 s on 16 vCPUs (Intel Xeon).", "r²SCAN single point with independent-particle optics (18 atoms, 120 k-points, 60-point k-mesh for the optics, 113 bands, k·p interpolation between the k-points): 37 s on 16 vCPUs (Intel Xeon).", "r²SCAN single point with independent-particle optics (18 atoms, 120 k-points, 1 k-point for the optics, 35 empty bands): 12 s on 16 vCPUs (Intel Xeon).", "Together these used 20 vCPU-minutes."]}}